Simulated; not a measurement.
{"formula": "DyNiO3", "space_group": "Pnma", "property": "relaxed structure and formation energy", "method": {"name": "r²SCAN+U (U = 2.4 eV on Ni)", "program": "our DFT code", "known_error": "On oxides and halides with a U in our tests, it missed measured formation enthalpies by 0.03 eV per atom and volumes by 1% on average. Its competing phases and elements may have used any of our builds. Put on one zero, their energies agreed within 0.13 meV per atom in nine of ten, but about one magnetic run in fifty ended in another state."}, "notes": ["A learned potential took the relaxation's first steps, and DFT finished it. No distortion of lower symmetry was looked for, except any that an order of spins or orbitals brings, so the crystal may be unstable against one.", "The hull is built from a list of measured and predicted phases of these elements, in the same method. Most of those were relaxed by a learned potential and then loosely by DFT, which in a few left the potential's cell as it was.", "The energies of the metals with a U, and of O₂, F₂ and Cl₂, each have a shift that is fitted to measured formation enthalpies.", "The states at the Fermi level are averaged over about 0.1 eV.", "A label such as O1 counts that element's sites, in the structure's order.", "The formation energy is relative to hcp Dy (taken without spin, though weak 5d moments would lower that metal by about 20 meV per atom in r²SCAN with 4f frozen), Ni's fitted energy and O₂'s fitted energy.", "Dy is calculated as trivalent, with its 4f electrons held in the core, so their moment and levels are left out. Its PAW file is pslibrary's, regenerated with an added f projector that was set by agreement with VASP.", "Holding 4f in the core leaves false steps in formation energy from one lanthanide to the next. In our tests against measurement, and relative to La₂O₃, the sesquioxides in plain r²SCAN are bound too weakly by 0.4 eV for each Pr, 0.25 for Nd and 0.1 for Sm, and too strongly by up to 0.1 for Tb to Er and 0.2 for Tm. Gd's and Lu's, with 4f in the valence, are 0.15 and 0.2 too weak on that scale. The steps are smaller in alloys. The energy above the hull mostly cancels these steps. A frozen 4f shell overstates the lanthanides' contraction.", "r²SCAN+U can choose the wrong magnetic order, or give one to a crystal that really has none."], "caution": "Some of these results are doubtful; see the notes after them.", "structure": {"cell": {"a": 5.531, "b": 7.393, "c": 5.166}, "sites": [["Dy", "4c", 0.0754, 0.25, 0.4799], ["Ni", "4a", 0, 0, 0], ["O", "4c", 0.4726, 0.25, 0.6], ["O", "8d", 0.1951, 0.5502, 0.6964]], "relaxed_in": "r²SCAN+U (U = 2.4 eV on Ni)", "before_relaxation": {"source": "a calculated one from the Materials Project", "space_group": "Pnma", "cell": {"a": 5.499, "b": 7.391, "c": 5.154}, "sites": [["Dy", "4c", 0.0735, 0.25, 0.4804], ["Ni", "4a", 0, 0, 0], ["O", "4c", 0.473, 0.25, 0.5988], ["O", "8d", 0.1971, 0.5499, 0.6954]]}}, "values": {"formation_energy_eV_per_atom": -2.541, "energy_above_hull_meV_per_atom": 0, "band_gap_eV": 0.0, "states_at_fermi_level_per_eV_per_atom": 0.12, "unenhanced_sommerfeld_coefficient_mJ_per_K2_per_mol_of_atoms": 0.29, "density_g_per_cm3": 8.46, "volume_Å3_per_atom": 10.56, "magnetic_order_without_4f_moments": "ferromagnetic", "kind_of_order_is_decided_in_this_method": true, "net_moment_without_4f_moments_μB_per_formula_unit": 1.0, "dimensions_of_bonding": 3, "is_polar": false, "nearest_neighbours_Å": {"Ni–O": 1.93, "Dy–O": 2.24}, "neighbours": {"Dy": "8 O at 2.24 to 2.57 Å [1 more O at 3.05 Å]", "Ni": "6 O (2 at 1.93, 2 at 1.94 and 2 at 2.00 Å) [NiO₆ octahedron]", "O1": "2 Ni at 1.93 Å (148° apart) and 2 Dy at 2.24 and 2.28 Å", "O2": "2 Ni at 1.94 and 2.00 Å (147° apart) and 3 Dy (1 at 2.29, 1 at 2.44 and 1 at 2.57 Å)"}, "shortest_distances_of_other_pairs_Å": {"Dy–Ni": 2.99, "Dy–Dy": 3.65, "Ni–Ni": 3.7}, "lowest_mixture_of_other_formulas": [{"formula": "Dy2O2(O2)", "space_group": "C2/m", "share_of_atoms": 0.6, "formation_energy_eV_per_atom": -3.373, "structure_is_by_analogy": true}, {"formula": "NiO", "space_group": "Fm-3m", "share_of_atoms": 0.4, "formation_energy_eV_per_atom": -1.234, "structure_is_from": "the Materials Project"}], "energy_above_that_mixture_meV_per_atom": -23}, "notes_on_the_results": {"notes": ["Through its 8 O, Dy shares faces with 2 Ni, edges with 4 Dy and 4 Ni, and corners with 6 Dy and 2 Ni. Through its 6 O, Ni shares faces with 2 Dy, edges with 4 Dy, and corners with 2 Dy and 6 Ni (Ni–O–Ni 147 to 148°).", "Learned potentials relaxed some other structures of this formula and put them higher, and DFT didn't calculate them, so one may still be lower. The nearest is in space group R-3c, and is estimated to lie about 45 meV per atom higher.", "The relaxed crystal is itself among the listed phases, one from the Materials Project, and the Materials Project or the COD lists a sample in its space group.", "Occupations of the d shells' natural orbitals, out of 1 for each spin, with U = 2.4 eV on Ni: Ni, majority 1.00 × 2, 0.99, 0.88, 0.79 and minority 1.00, 0.99 × 2, 0.28, 0.24.", "The electrons with a U may settle in several states, and this is the lowest that a search found in this cell.", "It has no gap, as the valence and conduction bands overlap, by at least 0.23 eV.", "The crystal comes out as a metal with its U, which suits insulators: a U favours moments, and an order of charges or orbitals that would open a gap can be missed."]}, "run_times": {"relaxation_and_ground_state": ["The learned potential PET-OMat, first guess at the structure, which DFT may not use (20 atoms): 8 s on 4 vCPUs (AMD EPYC).", "Our DFT code, r²SCAN+U single point, 11 runs (20 atoms): from 15 s (24 k-points, spin-polarised, light settings) to 30 s (54 k-points, spin-polarised) on 4 vCPUs (AMD EPYC), summing to 3.5 min.", "Our DFT code, r²SCAN+U single point, 22 runs (spin-polarised): from 12 s (20 atoms, 144 k-points, light settings) to 2.5 min (40 atoms, 200 k-points) on 16 vCPUs (AMD EPYC), summing to 15 min.", "Our DFT code, r²SCAN+U search for the lowest filling of the orbitals, 4 runs (20 atoms, 18 k-points, spin-polarised, light settings): 22 to 24 s each on 4 vCPUs (AMD EPYC), summing to 90 s.", "Our DFT code, r²SCAN+U relaxation, 8 runs (spin-polarised): from 26 s (20 atoms, 96 k-points, 8 steps) to 4.7 min (40 atoms, 200 k-points, 6 steps) on 16 vCPUs (AMD EPYC), summing to 13 min.", "Our DFT code, r²SCAN+U single point, 2 runs (20 atoms, 48 k-points, spin-polarised): 18 s each on 4 vCPUs (AMD EPYC).", "Our DFT code, r²SCAN+U relaxation (20 atoms, 200 k-points, spin-polarised, 9 steps): 38 s on 16 vCPUs (AMD EPYC).", "Our DFT code, r²SCAN+U single point with band energies, 4 runs (20 atoms, 420 k-points, spin-polarised): from 33 s (bands at 59 k-points) to 41 s (bands at 55 k-points) on 16 vCPUs (AMD EPYC), summing to 2.5 min.", "Together these used 8.8 vCPU-hours."]}}